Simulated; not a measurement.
{"formula": "RbK3Sb2O5", "space_group": "Cm", "property": "Mössbauer parameters", "of": {"nucleus": "121Sb"}, "method": {"name": "r²SCAN", "program": "dft", "known_error": "In our tests its isomer shifts missed 16 measured ones by 0.5 mm/s on average, and its quadrupole couplings missed 83 measured ones of various elements, three of them Sb's, by 10% in the median."}, "notes": ["The parameters are for atoms at rest. Velocities are for the γ ray of 37.13 keV. The coupling is eQVzz, for the ground level's tabulated quadrupole moment Q of −543 mb (Stone, IAEA, INDC(NDS)-0833, 2021). A site's number counts its element's sites in the structure's order.", "The isomer shift is against InSb, from the density at the nucleus by a straight line that is fitted to the measured shifts of 16 sites. In our tests that line put InSb itself at +0.47 mm/s, and not at zero. How well it ranks similar crystals hasn't been tested.", "Spin–orbit coupling is left out, which can move the gradients at and beside Sb. In our tests it moved some heavy elements' by next to nothing, and Bi's in Bi₂Se₃ by over half.", "The remaining notes are on the crystal's structure and ground state.", "The gap in r²SCAN is typically 20 to 30% too narrow, by our tests."], "structure": {"cell": {"a": 9.71, "b": 6.525, "c": 7.675, "beta": 98.29}, "sites": [["Rb", "2a", 0, 0, 0], ["K", "2a", 0.0019, 0, 0.507], ["K", "2a", 0.332, 0, 0.3662], ["K", "2a", 0.6592, 0, 0.6406], ["Sb", "2a", 0.3566, 0, 0.8385], ["Sb", "2a", 0.6646, 0, 0.1924], ["O", "2a", 0.5575, 0, 0.9494], ["O", "4b", 0.0794, 0.2756, 0.2961], ["O", "4b", 0.3739, 0.2245, 0.6832]], "relaxed_in": "r²SCAN", "starting_structure": "a calculated one from the Open Quantum Materials Database"}, "values": {"sites": {"Sb1": {"isomer_shift_mm_per_s": 0.54, "quadrupole_coupling_mm_per_s": 14.54, "Vzz_1e21_V_per_m2": -33.2, "asymmetry": 0.75, "Vzz_axis": "at 54° to its shortest bond (to O)"}, "Sb2": {"isomer_shift_mm_per_s": 0.5, "quadrupole_coupling_mm_per_s": 14.74, "Vzz_1e21_V_per_m2": -33.6, "asymmetry": 0.78, "Vzz_axis": "at 55° to its shortest bond (to O)"}}, "mean_isomer_shift_mm_per_s": 0.52}, "ground_state": {"method": "r²SCAN", "program": "dft", "energy_above_hull_meV_per_atom": 16, "magnetic_order": "none"}, "notes_on_the_results": {"notes": ["By Löwdin's projections, Sb1's valence shell holds 1.52 s and 2.23 p electrons, of which the p orbital along the axis of Vzz holds 0.99 electrons, and the two across it 0.62 each on average; Sb2's valence shell holds 1.52 s and 2.22 p electrons, of which the p orbital along the axis of Vzz holds 1.00 electrons, and the two across it 0.61 each on average. These counts move charge from anions to cations, so they compare only between sites with like neighbours, and to about 0.03 electron. In our tests such counts followed large changes of a gradient, but not always those of about 10%. In a few test crystals an s electron was worth about −19 mm/s of shift, and a p electron +1."]}, "run_times": {"this_property": ["r²SCAN single point with electric field gradients (11 atoms, 180 k-points): 33 s on 4 vCPUs (Intel Xeon).", "r²SCAN single point (11 atoms, 180 k-points): 50 s on 4 vCPUs (Intel Xeon).", "Together these used 5.5 vCPU-minutes."]}}